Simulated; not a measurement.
{"formula": "BaGdCo2O5", "space_group": "P4/mmm", "property": "plasma frequency and Fermi velocity", "method": {"name": "r²SCAN+U (U = 2.3 eV on Co)", "program": "The DFT code and BoltzTraP2 26.3.1", "known_error": "In our tests on 28 metals, its plasma frequencies missed the measured ones by 13% in the median and were mostly too high, most of all in the magnets Fe and FeSn, at 1.7 and 2.6 times the measured."}, "notes": ["BoltzTraP2 interpolated the bands from 774 irreducible k-points. The sums over the Fermi surface are at 300 K, without spin–orbit coupling. The plasma frequency is Drude's, unscreened. All electrons are taken to have one mean free path λ, which isn't calculated. Correlations that make electrons heavier are left out.", "These figures depend on the U, and this method can leave a real Mott insulator metallic.", "These are the figures of the magnetic order that is given, and can change much with that order.", "The remaining notes are on the crystal's structure and ground state.", "r²SCAN+U can choose the wrong magnetic order, or give one to a crystal that really has none."], "caution": "Some of these results are doubtful; see the notes after them.", "values": {"plasma_frequency_eV": 2.58, "rms_fermi_velocity_1e5_m_per_s": 5.85, "resistivity_times_mean_free_path_1e-16_ohm_m2": 43.8, "lowest_plasma_frequency_eV": 0.13, "highest_plasma_frequency_eV": 3.16, "resistivity_times_mean_free_path_along_best_axis_1e-16_ohm_m2": 29.2, "resistivity_times_mean_free_path_along_worst_axis_1e-16_ohm_m2": null, "spin_polarisation_of_current_percent": -2}, "structure": {"cell": {"a": 3.896, "c": 7.576}, "sites": [["Ba", "1a", 0, 0, 0], ["Gd", "1b", 0, 0, 0.5], ["Co", "2h", 0.5, 0.5, 0.2599], ["O", "1c", 0.5, 0.5, 0], ["O", "4i", 0, 0.5, 0.3097]], "relaxed_in": "r²SCAN+U (U = 2.3 eV on Co)", "starting_structure": "a calculated one from the Materials Project"}, "ground_state": {"method": "r²SCAN+U", "program": "dft", "energy_above_hull_meV_per_atom": 27, "magnetic_order": "ferrimagnetic", "kind_of_order_is_decided_in_this_method": false}, "notes_on_the_results": {"notes": ["The plasma frequency is 3.16 eV in the ab plane and 0.13 along c, with a root mean square of 2.58.", "The resistivity times λ is 29.2 × 10⁻¹⁶ Ω m² in the ab plane and 13000 along c, with a harmonic mean of 43.8. A product of over 999 isn't given as a value, since it is only rough, and the k-mesh's noise can make it far too low.", "The mean plasma frequency is 1.81 eV for the majority spin and 1.84 eV for the minority spin, which add in squares. In these sums the two spins have 0.05 and 0.05 states per eV and atom, with root-mean-square velocities of 5.67 and 6.04 × 10⁵ m/s. With one relaxation time, the current's spin polarisation is 2%, in favour of the minority spin.", "A plasma frequency under 0.2 eV may be mostly the k-mesh's noise.", "The remaining notes are on the crystal's structure and ground state.", "The magnetic order is undecided, since the lowest states are too close to rank with confidence.", "The magnetic order is in doubt, since the runs that ranked the orders may have filled the orbitals differently.", "The crystal comes out as a metal with its U, which suits insulators: a U favours moments, and an order of charges or orbitals that would open a gap can be missed."]}, "run_times": {"this_property": ["r²SCAN+U single point with band energies, 6 runs (9 atoms, 784 k-points, spin-polarised): from 36 s (bands at 122 k-points) to 58 s (bands at 320 k-points) on 16 vCPUs (AMD EPYC), summing to 4.6 min.", "BoltzTraP2, band interpolation and Boltzmann transport, 3 runs (9 atoms, 6 bands): from 4 s (122 irreducible k-points) to 6 s (774 irreducible k-points) on 4 vCPUs (AMD EPYC), summing to 15 s.", "Together these used 75 vCPU-minutes."]}}